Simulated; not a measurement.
{"formula": "GdNiO2", "space_group": "C2/m", "property": "magnetic ground state among collinear orders", "method": {"name": "r²SCAN+U (U = 2.4 eV on Ni)", "program": "dft", "known_error": "On oxides and halides with a U in our tests, it told rightly whether a magnet has a net moment or is an antiferromagnet in 158 of 184, missed measured ordered moments by 0.3 μB on average, and gave an order to 10 of 11 that really have none."}, "notes": ["The moments are spins alone, and a site's is that within a sphere whose radius is about 0.4 of its atom's shortest bond.", "In our tests on oxides, the gap in r²SCAN with a U missed measured ones by 0.5 eV on average, and was about as often too wide as too narrow."], "caution": "Some of these results are doubtful; see the notes after them.", "values": {"magnetic_order": "antiferromagnetic", "kind_of_order_is_decided_in_this_method": true, "net_moment_μB_per_formula_unit": 0.0, "site_moments_μB": {"Gd": [6.85, -6.85], "Ni": [0.93, -0.93], "O": [0.03, -0.03]}, "list_of_orders": [{"order": "the ground state's order (spins opposed in half of the Ni–Ni pairs at 3.61 Å, all at 3.64 Å, none at 5.93 Å, none at 6.24 Å and all of the Gd–Ni pairs at 3.59 Å)", "energy_meV_per_magnetic_atom": -6.5}, {"order": "spins opposed in half of the Ni–Ni pairs at 3.61 Å, all at 3.64 Å, all at 5.93 Å, all at 6.24 Å and all of the Gd–Ni pairs at 3.59 Å", "energy_meV_per_magnetic_atom": -6.4}, {"order": "spins opposed in half of the Ni–Ni pairs at 3.61 Å, all at 3.64 Å, none at 5.93 Å, all at 6.24 Å and half of the Gd–Ni pairs at 3.59 Å", "energy_meV_per_magnetic_atom": -5.8}, {"order": "spins opposed in all of the Ni–Ni pairs at 3.61 Å, none at 3.64 Å, none at 5.93 Å, none at 6.24 Å and none of the Gd–Ni pairs at 3.59 Å", "energy_meV_per_magnetic_atom": -5.4}, {"order": "Gd opposed to Ni (spins opposed in none of the Ni–Ni pairs at 3.61 Å, none at 3.64 Å, none at 5.93 Å, none at 6.24 Å and all of the Gd–Ni pairs at 3.59 Å)", "energy_meV_per_magnetic_atom": -4.2}, {"order": "parallel spins", "energy_meV_per_magnetic_atom": 0}]}, "structure": {"cell": {"a": 6.244, "b": 3.644, "c": 5.928, "beta": 107.68}, "sites": [["Gd", "2a", 0, 0, 0], ["Ni", "2d", 0, 0.5, 0.5], ["O", "4i", 0.386, 0, 0.1801]], "relaxed_in": "r²SCAN+U (U = 2.4 eV on Ni)", "starting_structure": "a calculated one from the Alexandria database"}, "ground_state": {"method": "r²SCAN+U", "program": "dft", "energy_above_hull_meV_per_atom": 296}, "notes_on_the_results": {"notes": ["By their coarse meshes of k-points, the list's energies can be several meV off.", "The lowest calculated mixture of competing phases rests on the fitted energy of Ni, with which that metal's compounds are usually off by 0.1 eV for each of its atoms, and seldom by over 0.3. Alloys and other metal-rich compounds of Ni are left out in r²SCAN+U, and one of them might lower the mixture.", "Ni spins are opposed in half of the Ni–Ni pairs at 3.61 Å and in all at 3.64 Å. Gd spins are opposed in half of the Gd–Gd pairs at 3.61 Å and in all at 3.64 Å. The spins form (210) layers 1.2 Å apart, two up and two down.", "This is the lowest state found from 11 collinear starts. The list's distances and energies, per Gd or Ni atom, are from rougher runs with fewer k-points, on the structure relaxed from parallel spins. With the full k-points, and relaxed only where that promised a gain, this state lies 6.6 meV per Gd or Ni atom below parallel spins. In rougher runs, whose k-points may differ, another magnetic order has nearly the lowest one's energy, and a gap in r²SCAN+U that is about 0.4 eV narrower. The list leaves out further states, from −5.1 up."]}}